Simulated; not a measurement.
{"formula": "SrZn3", "space_group": "Pnma", "property": "electric field gradients and quadrupole couplings", "method": {"name": "r²SCAN", "program": "dft", "known_error": "In our tests on 74 crystals, 83 quadrupole couplings of various elements lay typically 10% from the measured ones, and within 25% four times in five, though small ones can be far off."}, "notes": ["The gradients are for atoms at rest. Vzz is the tensor's principal value of largest size. A coupling is the size of eQVzz/h, for the isotope's tabulated quadrupole moment Q (Stone, IAEA, INDC(NDS)-0833, 2021). A site's number counts its element's sites in the structure's order."], "caution": "Some of these results are doubtful; see the notes after them.", "values": {"sites": {"Sr": {"Vzz_1e21_V_per_m2": 1.44, "asymmetry": 0.84, "isotope": "87Sr", "quadrupole_coupling_size_MHz": 10.6, "highest_NQR_line_MHz": 1.66}, "Zn1": {"Vzz_1e21_V_per_m2": 6.28, "asymmetry": 0.54, "Vzz_axis": "at 60° to its shortest bond (to Zn)", "isotope": "67Zn", "quadrupole_coupling_size_MHz": 18.5, "highest_NQR_line_MHz": 5.29}, "Zn2": {"Vzz_1e21_V_per_m2": 6.53, "asymmetry": 0.21, "Vzz_axis": "at 79° to its shortest bond (to Zn)", "isotope": "67Zn", "quadrupole_coupling_size_MHz": 19.3, "highest_NQR_line_MHz": 5.73}, "Zn3": {"Vzz_1e21_V_per_m2": 2.5, "asymmetry": 0.46, "Vzz_axis": "along b", "isotope": "67Zn", "quadrupole_coupling_size_MHz": 7.36, "highest_NQR_line_MHz": 2.13}}}, "structure": {"cell": {"a": 7.239, "b": 4.468, "c": 10.813}, "sites": [["Sr", "4c", 0.169, 0.25, 0.127], ["Zn", "4c", 0.1656, 0.25, 0.8159], ["Zn", "4c", 0.2046, 0.25, 0.4212], ["Zn", "4c", 0.494, 0.25, 0.8929]], "relaxed_in": "r²SCAN", "starting_structure": "a calculated one from the Alexandria database"}, "ground_state": {"method": "r²SCAN", "program": "dft", "energy_above_hull_meV_per_atom": 29, "magnetic_order": "none"}, "notes_on_the_results": {"notes": ["At Sr, a coarser mesh of k-points may change the gradient by up to a quarter, or by 0.04 × 10²¹ V/m² where it is small.", "Where the asymmetry is near 1, Vzz's sign and axis say little.", "The remaining notes are on the crystal's structure and ground state.", "Another structure of this formula, one built by analogy with a form of SrHg₃, in space group Pmmn, lies 15 meV per atom below the crystal."]}, "run_times": {"this_property": ["r²SCAN single point with electric field gradients, 2 runs (16 atoms): 21 s (560 k-points) and 24 s (240 k-points) on 16 vCPUs (Intel Xeon)."]}}